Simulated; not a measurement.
{"formula": "Ce3(BO3)S3", "space_group": "P-1", "property": "electric field gradients and quadrupole couplings", "method": {"name": "r²SCAN", "program": "dft", "known_error": "In our tests on 74 crystals, none a known magnet or with a U, 83 quadrupole couplings lay typically 10% from the measured ones, but small ones can be far off, and in four salts with nearly degenerate d orbitals Fe's Mössbauer splittings were mostly 1.6 to 3 times too large."}, "notes": ["The gradients are for atoms at rest. Vzz is the tensor's principal value of largest size. A coupling is the size of eQVzz/h, for the isotope's tabulated quadrupole moment Q (Stone, IAEA, INDC(NDS)-0833, 2021). A site's number counts its element's sites in the structure's order.", "Spin–orbit coupling is left out, which can move the gradients at and beside Ce. In our tests it moved some heavy elements' by next to nothing, and Bi's in Bi₂Se₃ by over half.", "The gradients are those of the magnetic state, whose order, uneven filling of the orbitals or slight distortion can give a site a gradient or an asymmetry that the structure's symmetry forbids. Where it makes a site's atoms differ, the largest is given. An NQR line leaves out the hyperfine field of that order, which would split it.", "The remaining notes are on the crystal's structure and ground state.", "r²SCAN leaves the 4f electron of trivalent Ce at the Fermi level, which can make an insulator a metal. A partly filled 4f shell has several states in r²SCAN, and a calculation can end in one that is up to 0.1 eV per atom above the lowest.", "Beside the open 4f shell of trivalent Ce, Eu or Yb, the gap in r²SCAN usually opens at the 4f levels, and was 4 to 8 times too narrow in our tests on five oxides.", "r²SCAN can choose the wrong magnetic order, or give one to a crystal that really has none."], "caution": "Some of these results are doubtful; see the notes after them.", "values": {"sites": {"Ce1": {"Vzz_1e21_V_per_m2": null}, "Ce2": {"Vzz_1e21_V_per_m2": null}, "Ce3": {"Vzz_1e21_V_per_m2": null}, "B": {"Vzz_1e21_V_per_m2": 2.67, "asymmetry": 0.01, "Vzz_axis": "at 87° to its shortest bond (to O)", "isotope": "11B", "quadrupole_coupling_size_MHz": 2.62, "highest_NQR_line_MHz": 1.31}, "O1": {"Vzz_1e21_V_per_m2": -4.98, "asymmetry": 0.71, "isotope": "17O", "quadrupole_coupling_size_MHz": 3.08, "highest_NQR_line_MHz": 0.856}, "O2": {"Vzz_1e21_V_per_m2": -4.4, "asymmetry": 0.92, "isotope": "17O", "quadrupole_coupling_size_MHz": 2.73, "highest_NQR_line_MHz": 0.73}, "O3": {"Vzz_1e21_V_per_m2": 4.1, "asymmetry": 0.75, "isotope": "17O", "quadrupole_coupling_size_MHz": 2.54, "highest_NQR_line_MHz": 0.699}, "S1": {"Vzz_1e21_V_per_m2": -1.69, "asymmetry": 0.56, "isotope": "33S", "quadrupole_coupling_size_MHz": 2.84, "highest_NQR_line_MHz": 1.49}, "S2": {"Vzz_1e21_V_per_m2": -2.28, "asymmetry": 0.55, "isotope": "33S", "quadrupole_coupling_size_MHz": 3.83, "highest_NQR_line_MHz": 2.01}, "S3": {"Vzz_1e21_V_per_m2": 1.43, "asymmetry": 0.94, "isotope": "33S", "quadrupole_coupling_size_MHz": 2.41, "highest_NQR_line_MHz": 1.37}}}, "structure": {"cell": {"a": 4.139, "b": 7.824, "c": 11.476, "alpha": 91.16, "beta": 91.44, "gamma": 90.42}, "sites": [["Ce", "2i", 0.2249, 0.2427, 0.0072], ["Ce", "2i", 0.2303, 0.6317, 0.6751], ["Ce", "2i", 0.2671, 0.1404, 0.6465], ["B", "2i", 0.391, 0.5592, 0.1505], ["O", "2i", 0.2647, 0.6245, 0.0491], ["O", "2i", 0.2812, 0.405, 0.1908], ["O", "2i", 0.3322, 0.366, 0.8011], ["S", "2i", 0.2346, 0.6275, 0.417], ["S", "2i", 0.252, 0.1147, 0.394], ["S", "2i", 0.2526, 0.9383, 0.8612]], "relaxed_in": "r²SCAN", "starting_structure": "a guess, made by putting other elements into another crystal's structure, and relaxing or resizing it with learned potentials"}, "ground_state": {"method": "r²SCAN", "program": "dft", "energy_above_hull_meV_per_atom": 0, "magnetic_order": "ferromagnetic", "kind_of_order_is_decided_in_this_method": false}, "notes_on_the_results": {"notes": ["In 10²¹ V/m², Vzz comes out as +7.2 (asymmetry 0.73) at Ce1, +8.05 (asymmetry 0.74) at Ce2 and −6.5 (asymmetry 0.62) at Ce3. That isn't given as a value, since the f shell may be partly filled, and this calculation can't be relied on for which of its orbitals are filled.", "By Löwdin's projections, B's p orbital along the axis of Vzz holds 0.54 electrons, and the two across it 0.65 each on average. These counts move charge from anions to cations, so they compare only between sites with like neighbours, and to about 0.03 electron. In our tests an imbalance of under 0.2 electron followed the gradient poorly.", "Where the asymmetry is near 1, Vzz's sign and axis say little.", "The remaining notes are on the crystal's structure and ground state.", "The magnetic order is undecided, since the lowest states are too close to rank with confidence.", "The gap depends on the order: in r²SCAN and on the same k-points, another state, with opposed spins and no net moment, has a gap that is 0.08 eV wider."]}, "run_times": {"this_property": ["r²SCAN single point with electric field gradients (20 atoms, 120 k-points, spin-polarised): 25 min on 16 vCPUs (Intel Xeon).", "r²SCAN single point, with its SCF unconverged (20 atoms, 120 k-points, spin-polarised): 3.1 min on 16 vCPUs (AMD EPYC).", "r²SCAN single point (20 atoms, 120 k-points, spin-polarised): 22 min on 16 vCPUs (Intel Xeon).", "Together these used 14 vCPU-hours."]}}